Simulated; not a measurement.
{"formula": "Sc4Ru5Al", "space_group": "P4/mmm", "property": "magnetic moments under pressure", "method": {"name": "r²SCAN, from cells of slightly less and more volume with the shape and atoms relaxed, at 0 K", "program": "dft", "known_error": "In our tests of r²SCAN on three strongly magnetic metals, the net moment's fall with pressure was within 12% of the measured one in two of them, but three times too small in YFe₂, and in 29 crystals whose d ln m/d ln V was 1 or more, another meta-GGA found no magnetic order in half, and typically differed by a factor of two in the rest."}, "caution": "The crystal's structure or ground state is in some doubt; see the notes after the results.", "structure": {"cell": {"a": 3.164, "c": 15.685}, "sites": [["Sc", "2g", 0, 0, 0.1025], ["Sc", "2g", 0, 0, 0.3076], ["Ru", "1c", 0.5, 0.5, 0], ["Ru", "2h", 0.5, 0.5, 0.2051], ["Ru", "2h", 0.5, 0.5, 0.4112], ["Al", "1b", 0, 0, 0.5]], "relaxed_in": "r²SCAN", "starting_structure": "a calculated one from the Alexandria database"}, "values": {"log_moment_slope_with_log_volume": null, "hydrostatic_bulk_modulus_GPa": 158}, "ground_state": {"method": "r²SCAN", "program": "dft", "energy_above_hull_meV_per_atom": 18, "magnetic_order": "ferromagnetic", "kind_of_order_is_decided_in_this_method": false}, "notes_on_the_results": {"notes": ["With 2% less and more volume (steps of 0.02 in ln V), and the shape and atoms relaxed, in the same magnetic order, the pressure changes by +3.30 and −3.03 GPa, which is a bulk modulus of 158 GPa. Each 1% of volume changes a by 0.34% and c by 0.31%.", "The moments are too weak for a slope, at 0.038 μB per atom. From the squeezed cell to the stretched one, the integral of the spin density's size is 0.000, 0.038 and 0.056 μB per atom.", "The remaining notes are on the crystal's structure and ground state.", "The magnetic order is undecided, since the lowest states are too close to rank with confidence. DFT often gives a metal weak moments that the real one lacks, so this one's may not be real."]}, "run_times": {"this_property": ["r²SCAN relaxation in a fixed cell, 6 runs (10 atoms, 576 k-points, spin-polarised): from 19 s (1 step) to 83 s (4 steps) on 16 vCPUs, summing to 5.3 min."]}}